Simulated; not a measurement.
{"formula": "Na3HoBr6", "space_group": "R3", "property": "refractive index and optical absorption", "method": {"name": "r²SCAN+rVV10 by independent particles, moved to HSE06's gap, without excitons, local fields, phonons or spin–orbit coupling", "program": "our DFT code", "known_error": "We have no test with 4f electrons held in the core, and in our tests on 54 other crystals with direct gaps over 1.2 eV, it missed the refractive index measured below the gap by 3% on average."}, "notes": ["The 4f electrons of Ho are held in the core, so every transition from or to them is missing, and the real crystal can absorb light below these onsets.", "The onsets rest on HSE06's gap, which is too narrow in such halides, and leave out excitons, which lower a real edge and so take back part of that error. In our tests on five, that gap lay from 1.5 eV under the measured edge of absorption to 0.3 above it.", "Coordinates of k are in the reciprocal axes of the conventional cell.", "The remaining notes are on the crystal's structure and ground state.", "Ho is calculated as trivalent, with its 4f electrons held in the core, so their moment and levels are left out. Its PAW file is pslibrary's, regenerated with an added f projector that was set by agreement with VASP.", "The gap in r²SCAN+rVV10 is usually too narrow, but the 4f levels that are left out, above all Pr's and Tb's, can really lie inside a wide gap, and make the real one narrower still."], "caution": "The crystal's structure or ground state is in some doubt; see the notes after the results.", "values": {"refractive_index_at_long_wavelengths": 1.75, "electronic_permittivity": 3.07, "refractive_index_at_589_nm": 1.78, "refractive_index_at_589_nm_by_polarisation": {"across c": 1.78, "along c": 1.79}, "birefringence_at_long_wavelengths": 0.001, "birefringence_at_589_nm": 0.002, "abbe_number": 32, "onset_of_direct_absorption_at_1_per_μm_eV": 5.87, "onset_above_band_gap_eV": 0.08, "onset_of_direct_absorption_at_10_per_μm_eV": 5.92, "direct_absorption_at_589_nm_per_μm": 0, "efficiency_of_an_ideal_solar_cell_0.5_μm_thick_by_direct_absorption_percent": 0.0}, "structure": {"cell": {"a": 7.245, "c": 19.639}, "sites": [["Na", "3a", 0, 0, 0], ["Na", "3a", 0, 0, 0.1939], ["Na", "3a", 0, 0, 0.4929], ["Ho", "3a", 0, 0, 0.6867], ["Br", "9b", -0.0015, 0.3603, 0.4295], ["Br", "9b", 0.0323, 0.6701, 0.2655]], "relaxed_in": "r²SCAN+rVV10", "starting_structure": "a guess, made by putting other elements into another crystal's structure, and relaxing or resizing it with learned potentials"}, "ground_state": {"method": "r²SCAN+rVV10", "program": "our DFT code", "energy_above_hull_meV_per_atom": 6, "magnetic_order_without_4f_moments": "none"}, "notes_on_the_results": {"notes": ["Every transition is moved up by 0.70 eV, which makes the least direct gap 5.86 eV, as in HSE06. The band gap in HSE06 is 5.80 eV, and without phonons nothing is absorbed between the two.", "The transition across r²SCAN+rVV10's least direct gap, at the zone-boundary point k = (0, 0.5, 1), is weak: its Kane energy 2|p|²/m is 0.11 eV, as a mean over polarisations (0.04 across c and 0.25 along c). The first transition at that point whose mean Kane energy is 1 eV or more lies 0.38 eV higher. But absorption is strong just above that gap, so the transition across the least direct gap doesn't describe the edge.", "The polarisations' onsets lie close together: their spread, from where one reaches 1 per μm to where all do, is 0.02 eV.", "Up to 13 eV, the mean ε₂, smoothed by 0.1 eV, has peaks of 4.9 at 6.4 eV and 4.5 at 8.8 eV.", "The remaining notes are on the crystal's structure and ground state.", "Learned potentials relaxed some other structures of this formula and put them higher, and DFT didn't calculate them, so one may still be lower."]}, "run_times": {"this_property": ["Our DFT code, HSE06 single point with band energies (10 atoms, 25 k-points, bands at 3 k-points): 2.1 min on 16 vCPUs (Intel Xeon).", "Our DFT code, r²SCAN+rVV10 single point with independent-particle optics (10 atoms, 4×4×4 k-mesh, 98 bands, k·p interpolation between the k-points): 57 s on 4 vCPUs (Intel Xeon).", "Our DFT code, r²SCAN+rVV10 single point with independent-particle optics (10 atoms, 4×4×4 k-mesh, 1 k-point for the optics, 35 empty bands): 61 s on 4 vCPUs (Intel Xeon).", "Together these used 42 vCPU-minutes."]}}